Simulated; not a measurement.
{"formula": "FrNpF6", "space_group": "R-3", "property": "relaxed structure and formation energy", "method": {"name": "r²SCAN", "program": "dft", "known_error": "On compounds of Pa to Cm in our tests, with or without rVV10, it missed over 50 measured formation enthalpies by 0.07 to 0.08 eV per atom and 147 volumes by 2.2% on average."}, "notes": ["DFT took every step of the relaxation. No distortion of lower symmetry was looked for, except any that an order of spins or orbitals brings, so the crystal may be unstable against one.", "The hull is built from a list of measured and predicted phases of these elements, in the same method. Most of those were relaxed by a learned potential and then loosely by DFT, which in a few left the potential's cell as it was.", "The formation energy is relative to bcc Fr (a calculated form, as the solid has never been made), α-Np and F₂ molecules.", "Our list of phases has no other structure of this formula, so none was compared.", "Nearly all the compounds of Fr from which the hull is built are copies of like elements' compounds, so a missing competing phase is likelier than usual.", "A partly filled 5f shell has several states in r²SCAN, and a calculation can end in one that is up to 0.1 eV per atom above the lowest, with another gap and another ranking of the magnetic orders.", "The moments on neptunium are the spins alone, without the orbital moment, which opposes the spin and is usually as large or larger. The real moments on neptunium, and their order, may be quite different, or they may vanish.", "Francium and neptunium have no stable isotopes, so this crystal is radioactive.", "r²SCAN can choose the wrong magnetic order, or give one to a crystal that really has none."], "caution": "Some of these results are doubtful; see the notes after them.", "values": {"formation_energy_eV_per_atom": -3.538, "energy_above_hull_meV_per_atom": 0, "band_gap_eV": 1.35, "gap_is_direct": true, "least_direct_gap_eV": 1.35, "density_g_per_cm3": 5.94, "volume_Å3_per_atom": 20.07, "magnetic_order": "ferromagnetic", "kind_of_order_is_decided_in_this_method": false, "net_moment_μB_per_formula_unit": 2.0, "dimensions_of_bonding": 3, "is_polar": false, "nearest_neighbours_Å": {"Np–F": 2.07, "Fr–F": 3.18}, "neighbours": {"Fr": "12 F (6 at 3.18 and 6 at 3.38 Å) [FrF₁₂ cuboctahedron]", "Np": "6 F at 2.07 Å [NpF₆ octahedron, angles 86 to 94°]", "F": "1 Np at 2.07 Å and 2 Fr at 3.18 and 3.38 Å"}, "lowest_mixture_of_other_formulas": [{"formula": "Fr2NpF7", "space_group": "C2/c", "share_of_atoms": 0.568, "formation_energy_eV_per_atom": -3.423, "structure_is_by_analogy": true}, {"formula": "NpF6", "space_group": "Pnma", "share_of_atoms": 0.239, "formation_energy_eV_per_atom": -3.303, "structure_is_from": "the Materials Project"}, {"formula": "FrNp3F13", "space_group": "Pmc2_1", "share_of_atoms": 0.193, "formation_energy_eV_per_atom": -3.911, "structure_is_by_analogy": true}], "energy_above_that_mixture_meV_per_atom": -49}, "structure": {"cell": {"a": 8.112, "c": 8.452}, "sites": [["Fr", "3a", 0, 0, 0], ["Np", "3b", 0, 0, 0.5], ["F", "18f", 0.045, 0.2205, 0.6498]], "relaxed_in": "r²SCAN", "before_relaxation": {"source": "a guess, made by putting other elements into another crystal's structure, with its cell estimated from like compounds, by learned potentials and a fit to DFT's volumes", "space_group": "R-3", "cell": {"a": 8.364, "c": 8.625}, "sites": [["Fr", "3a", 0, 0, 0], ["Np", "3b", 0, 0, 0.5], ["F", "18f", 0.0559, 0.2222, 0.6445]]}}, "notes_on_the_results": {"notes": ["The relaxed crystal is itself among the listed phases, one built by analogy with a form of CsUF₆.", "The magnetic order is undecided, since the states that were compared may fill their orbitals differently.", "The band gap is direct, at the zone-boundary point k = (0.5, 0, 0.5). Both edges of the gap belong to the majority spin. The valence bands are as high at the zone-boundary point k = (0.5, 0.5, 0), to within 0.01 eV. r²SCAN puts the filled 5f levels of neptunium too high and the empty ones too low, so the real gap may be much wider than r²SCAN's, as it was by 1.5 to 2 eV in our tests of three dioxides. Here k is in the reciprocal axes of the conventional cell.", "Its bands and formation energy have no values with spin–orbit coupling, since the further runs for that didn't find the crystal's gap again, even without the coupling. In r²SCAN their gaps are 0.20 eV with it and none without it, on their own k-mesh."]}, "run_times": {"relaxation_and_ground_state": ["r²SCAN single point, 8 runs: from 5 s (8 atoms, 81 k-points, light settings) to 45 s (8 atoms, 54 k-points, spin-polarised) on 4 vCPUs, summing to 2.2 min.", "r²SCAN single point, 15 runs (spin-polarised): from 10 s (16 atoms, 40 k-points, light settings) to 2.1 min (16 atoms, 140 k-points) on 16 vCPUs, summing to 15 min.", "r²SCAN relaxation, 6 runs (spin-polarised): from 76 s (8 atoms, 250 k-points, 10 steps) to 6.4 min (16 atoms, 36 k-points, 12 steps) on 16 vCPUs, summing to 21 min.", "r²SCAN single point with band energies, 4 runs (8 atoms, 250 k-points, spin-polarised): from 8 s (bands at 73 k-points) to 29 s (bands at 57 k-points) on 16 vCPUs, summing to 88 s.", "r²SCAN single point with band energies (8 atoms, 54 k-points, bands at 13 k-points, spin-polarised): 9 s on 4 vCPUs (AMD EPYC).", "r²SCAN+SOC single point with band energies (8 atoms, 54 k-points, bands at 13 k-points): 44 s on 4 vCPUs (AMD EPYC).", "r²SCAN+SOC single point with band energies (8 atoms, 54 k-points, with a search for the band edges over many further k-points): 49 s on 16 vCPUs (AMD EPYC).", "Together these used 10 vCPU-hours."]}}